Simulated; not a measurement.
{"formula": "ScZrZn", "space_group": "Cmcm", "property": "magnetic ground state among collinear orders", "method": {"name": "r²SCAN", "program": "dft", "known_error": "On metals with no moment on V to Ni or in an f shell in our tests, it told rightly whether a magnet has a net moment or is an antiferromagnet in 4 of 7, gave moments to 7 of 18 that have no magnetic order, and made weak magnets' moments several times too large. Its competing phases and elements may have used any of our builds. Put on one zero, their energies agreed within 0.13 meV per atom in nine of ten, but about one magnetic run in fifty ended in another state."}, "values": {"magnetic_order": "none", "kind_of_order_is_decided_in_this_method": true, "net_moment_μB_per_formula_unit": 0.0}, "structure": {"cell": {"a": 3.237, "b": 17.255, "c": 4.387}, "sites": [["Sc", "4c", 0, 0.1024, 0.25], ["Zr", "4c", 0, 0.289, 0.25], ["Zn", "4c", 0, 0.459, 0.25]], "relaxed_in": "r²SCAN", "starting_structure": "a calculated one from the Alexandria database"}, "ground_state": {"method": "r²SCAN", "program": "dft", "energy_above_hull_meV_per_atom": 70}, "notes_on_the_results": {"notes": ["No lower state came from starting with parallel or opposed spins."]}}